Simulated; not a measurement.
{"formula": "C20H20MnN6O10", "space_group": "P-1", "property": "electric field gradients and quadrupole couplings", "method": {"name": "r²SCAN+rVV10", "program": "dft", "known_error": "In our tests on 74 crystals, none a known magnet or with a U, 83 quadrupole couplings lay typically 10% from the measured ones, but small ones can be far off, and in four salts with nearly degenerate d orbitals Fe's Mössbauer splittings were mostly 1.6 to 3 times too large."}, "notes": ["The gradients are for atoms at rest. Vzz is the tensor's principal value of largest size. A coupling is the size of eQVzz/h, for the isotope's tabulated quadrupole moment Q (Stone, IAEA, INDC(NDS)-0833, 2021). A site's number counts its element's sites in the structure's order.", "The gradients are those of the magnetic state, whose order, uneven filling of the orbitals or slight distortion can give a site a gradient or an asymmetry that the structure's symmetry forbids. Where it makes a site's atoms differ, the largest is given. An NQR line leaves out the hyperfine field of that order, which would split it.", "Our tests had no ²H, and no ¹⁴N in a molecule. Where water or a CH₃, NH₃ or NH₄ group turns, a measured coupling is an average, and can be far smaller.", "The remaining notes are on the crystal's structure and ground state.", "Without a U, the gap in r²SCAN+rVV10 of a compound with moments on an open d shell can be several times too narrow.", "r²SCAN+rVV10 can choose the wrong magnetic order, or give one to a crystal that really has none."], "caution": "The crystal's structure or ground state is in some doubt; see the notes after the results.", "structure": {"cell": {"a": 5.624, "b": 7.702, "c": 12.512, "alpha": 81.35, "beta": 91.63, "gamma": 88.82}, "sites": [["Mn", "1a", 0, 0, 0], ["C", "2i", 0.0593, 0.613, 0.1294], ["C", "2i", 0.1767, 1.004, 0.235], ["C", "2i", 0.2149, 0.8918, 0.4312], ["C", "2i", 0.2892, 0.5076, 0.8832], ["C", "2i", 0.2987, 0.3403, 0.9381], ["C", "2i", 0.3112, 0.8982, 0.3292], ["C", "2i", 0.3323, 0.8051, 0.523], ["C", "2i", 0.3535, 0.2803, 0.5908], ["C", "2i", 0.4506, 0.2772, 0.49], ["C", "2i", 0.4745, 0.1914, 0.6817], ["O", "2i", 0.0021, 0.9078, 0.7442], ["O", "2i", 0.1332, 0.443, 0.4055], ["O", "2i", 0.2492, 0.9974, 0.1403], ["O", "2i", 0.2993, 0.9094, 0.9102], ["O", "2i", 0.3936, 0.3427, 0.3046], ["N", "2i", 0.0616, 0.5345, 0.8413], ["N", "2i", 0.0794, 0.266, 0.9299], ["N", "2i", 0.3168, 0.3608, 0.3934], ["H", "2i", -0.004, 0.648, 0.7972], ["H", "2i", 0.0449, 0.9576, 0.4354], ["H", "2i", 0.2431, 0.6276, 0.1524], ["H", "2i", 0.1863, 0.3497, 0.5968], ["H", "2i", 0.212, 0.9012, 0.8414], ["H", "2i", 0.2603, 0.8024, 0.6026], ["H", "2i", 0.4195, 0.6079, 0.871], ["H", "2i", 0.4467, 0.2692, 0.9822], ["H", "2i", 0.4527, 0.9623, 0.8915], ["H", "2i", 0.4012, 0.1919, 0.7608]], "relaxed_in": "r²SCAN+rVV10", "starting_structure": "a measured one from the Crystallography Open Database"}, "values": {"sites": {"Mn": {"Vzz_1e21_V_per_m2": -5.93, "asymmetry": 0.28, "Vzz_axis": "towards a neighbouring N", "isotope": "55Mn", "quadrupole_coupling_size_MHz": 47.3, "highest_NQR_line_MHz": 14.0}, "C1": {"Vzz_1e21_V_per_m2": -1.95, "asymmetry": 0.01}, "C2": {"Vzz_1e21_V_per_m2": 3.66, "asymmetry": 0.32}, "C3": {"Vzz_1e21_V_per_m2": 3.35, "asymmetry": 0.07}, "C4": {"Vzz_1e21_V_per_m2": -2.55, "asymmetry": 0.33}, "C5": {"Vzz_1e21_V_per_m2": -2.07, "asymmetry": 0.05}, "C6": {"Vzz_1e21_V_per_m2": 3.04, "asymmetry": 0.32}, "C7": {"Vzz_1e21_V_per_m2": 3.38, "asymmetry": 0.28}, "C8": {"Vzz_1e21_V_per_m2": 3.31, "asymmetry": 0.3}, "C9": {"Vzz_1e21_V_per_m2": -3.19, "asymmetry": 0.58}, "C10": {"Vzz_1e21_V_per_m2": 3.32, "asymmetry": 0.08}, "O1": {"Vzz_1e21_V_per_m2": -13.5, "asymmetry": 0.45, "isotope": "17O", "quadrupole_coupling_size_MHz": 8.33, "highest_NQR_line_MHz": 2.41}, "O2": {"Vzz_1e21_V_per_m2": -22.6, "asymmetry": 0.62, "isotope": "17O", "quadrupole_coupling_size_MHz": 14.0, "highest_NQR_line_MHz": 3.94}, "O3": {"Vzz_1e21_V_per_m2": -12.4, "asymmetry": 0.67, "isotope": "17O", "quadrupole_coupling_size_MHz": 7.68, "highest_NQR_line_MHz": 2.14}, "O4": {"Vzz_1e21_V_per_m2": -13.0, "asymmetry": 0.78, "isotope": "17O", "quadrupole_coupling_size_MHz": 8.03, "highest_NQR_line_MHz": 2.2}, "O5": {"Vzz_1e21_V_per_m2": -21.9, "asymmetry": 0.69, "isotope": "17O", "quadrupole_coupling_size_MHz": 13.6, "highest_NQR_line_MHz": 3.77}, "N1": {"Vzz_1e21_V_per_m2": -3.89, "asymmetry": 0.38, "isotope": "14N", "quadrupole_coupling_size_MHz": 1.92, "highest_NQR_line_MHz": 1.63}, "N2": {"Vzz_1e21_V_per_m2": -5.78, "asymmetry": 0.36, "isotope": "14N", "quadrupole_coupling_size_MHz": 2.86, "highest_NQR_line_MHz": 2.4}, "N3": {"Vzz_1e21_V_per_m2": -2.47, "asymmetry": 0.08, "isotope": "14N", "quadrupole_coupling_size_MHz": 1.22, "highest_NQR_line_MHz": 0.939}, "H1": {"Vzz_1e21_V_per_m2": 3.23, "asymmetry": 0.12, "isotope": "2H", "quadrupole_coupling_size_MHz": 0.223, "highest_NQR_line_MHz": 0.174}, "H2": {"Vzz_1e21_V_per_m2": 2.92, "asymmetry": 0.04, "isotope": "2H", "quadrupole_coupling_size_MHz": 0.202, "highest_NQR_line_MHz": 0.153}, "H3": {"Vzz_1e21_V_per_m2": 2.92, "asymmetry": 0.09, "isotope": "2H", "quadrupole_coupling_size_MHz": 0.202, "highest_NQR_line_MHz": 0.156}, "H4": {"Vzz_1e21_V_per_m2": 2.8, "asymmetry": 0.04, "isotope": "2H", "quadrupole_coupling_size_MHz": 0.193, "highest_NQR_line_MHz": 0.147}, "H5": {"Vzz_1e21_V_per_m2": 3.01, "asymmetry": 0.12, "isotope": "2H", "quadrupole_coupling_size_MHz": 0.208, "highest_NQR_line_MHz": 0.162}, "H6": {"Vzz_1e21_V_per_m2": 2.79, "asymmetry": 0.05, "isotope": "2H", "quadrupole_coupling_size_MHz": 0.193, "highest_NQR_line_MHz": 0.147}, "H7": {"Vzz_1e21_V_per_m2": 3.01, "asymmetry": 0.1, "isotope": "2H", "quadrupole_coupling_size_MHz": 0.208, "highest_NQR_line_MHz": 0.161}, "H8": {"Vzz_1e21_V_per_m2": 2.85, "asymmetry": 0.1, "isotope": "2H", "quadrupole_coupling_size_MHz": 0.197, "highest_NQR_line_MHz": 0.152}, "H9": {"Vzz_1e21_V_per_m2": 3.4, "asymmetry": 0.12, "isotope": "2H", "quadrupole_coupling_size_MHz": 0.235, "highest_NQR_line_MHz": 0.184}, "H10": {"Vzz_1e21_V_per_m2": 2.83, "asymmetry": 0.05, "isotope": "2H", "quadrupole_coupling_size_MHz": 0.196, "highest_NQR_line_MHz": 0.149}}}, "ground_state": {"method": "r²SCAN+rVV10", "program": "dft", "energy_above_hull_meV_per_atom": 298, "magnetic_order": "ferromagnetic", "kind_of_order_is_decided_in_this_method": false}, "notes_on_the_results": {"notes": ["By Löwdin's projections, Mn's d orbitals hold 5.20 electrons, and dxy + dx²−y² − (dxz + dyz)/2 − dz² is −0.03, with z along the axis of Vzz. These counts move charge from anions to cations, so they compare only between sites with like neighbours, and to about 0.03 electron. A positive imbalance makes Vzz more positive, but uneven p orbitals, which aren't counted, often outweigh it.", "The remaining notes are on the crystal's structure and ground state.", "Its volume ends 7% smaller than in the measured structure from which it began. The calculation leaves out thermal and zero-point expansion.", "The magnetic order is undecided, since the lowest states are too close to rank with confidence."]}, "run_times": {"this_property": ["r²SCAN+rVV10 single point with electric field gradients (57 atoms, 80 k-points, spin-polarised): 2.3 min on 16 vCPUs (Intel Xeon).", "r²SCAN+rVV10 single point (57 atoms, 80 k-points, spin-polarised): 82 s on 16 vCPUs (AMD EPYC).", "Together these used 59 vCPU-minutes."]}}